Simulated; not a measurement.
{"formula": "LiCeCu2P2", "space_group": "P-3m1", "property": "electric field gradients and quadrupole couplings", "method": {"name": "r²SCAN", "program": "dft", "known_error": "In our tests on 74 crystals, none a known magnet or with a U, 83 quadrupole couplings lay typically 10% from the measured ones, but small ones can be far off, and in four salts with nearly degenerate d orbitals Fe's Mössbauer splittings were mostly 1.6 to 3 times too large."}, "notes": ["The gradients are for atoms at rest. Vzz is the tensor's principal value of largest size. A coupling is the size of eQVzz/h, for the isotope's tabulated quadrupole moment Q (Stone, IAEA, INDC(NDS)-0833, 2021).", "Spin–orbit coupling is left out, which can move the gradients at and beside Ce. In our tests it moved some heavy elements' by next to nothing, and Bi's in Bi₂Se₃ by over half.", "The gradients are those of the magnetic state, whose order, uneven filling of the orbitals or slight distortion can give a site a gradient or an asymmetry that the structure's symmetry forbids. Where it makes a site's atoms differ, the largest is given. An NQR line leaves out the hyperfine field of that order, which would split it.", "The remaining notes are on the crystal's structure and ground state.", "r²SCAN leaves the 4f electron of trivalent Ce at the Fermi level, which can make an insulator a metal. A partly filled 4f shell has several states in r²SCAN, and a calculation can end in one that is up to 0.1 eV per atom above the lowest.", "r²SCAN can give a metal moments that are too large, or that the real one lacks, and can choose the wrong order."], "caution": "Some of these results are doubtful; see the notes after them.", "structure": {"cell": {"a": 4.017, "c": 6.787}, "sites": [["Li", "1a", 0, 0, 0], ["Ce", "1b", 0, 0, 0.5], ["Cu", "2d", "1/3", "2/3", 0.1575], ["P", "2d", "1/3", "2/3", 0.773]], "relaxed_in": "r²SCAN", "starting_structure": "a calculated one from the Materials Project"}, "values": {"sites": {"Li": {"Vzz_1e21_V_per_m2": 0.02}, "Ce": {"Vzz_1e21_V_per_m2": null}, "Cu": {"Vzz_1e21_V_per_m2": 3.1, "asymmetry": 0.0, "Vzz_axis": "along c (towards a neighbouring P)", "isotope": "63Cu", "quadrupole_coupling_size_MHz": 16.5, "highest_NQR_line_MHz": 8.26}, "P": {"Vzz_1e21_V_per_m2": 0.19, "asymmetry": 0.0}}}, "ground_state": {"method": "r²SCAN", "program": "dft", "energy_above_hull_meV_per_atom": 0, "magnetic_order": "ferromagnetic", "kind_of_order_is_decided_in_this_method": false}, "notes_on_the_results": {"notes": ["In 10²¹ V/m², Vzz comes out as −0.89 (asymmetry 0.00) at Ce. That isn't given as a value, since the f shell may be partly filled, and this calculation can't be relied on for which of its orbitals are filled.", "By Löwdin's projections, Cu's d orbitals hold 9.74 electrons, and dxy + dx²−y² − (dxz + dyz)/2 − dz² is −0.02, with z along the axis of Vzz. These counts move charge from anions to cations, so they compare only between sites with like neighbours, and to about 0.03 electron. A positive imbalance makes Vzz more positive, but uneven p orbitals, which aren't counted, often outweigh it.", "At Li and P, a coarser mesh of k-points may change the gradient by up to a quarter, or by 0.04 × 10²¹ V/m² where it is small.", "At Li the asymmetry comes out as 0.00, and 7Li's coupling and highest NQR line as 0.018 and 0.009 MHz. Only Vzz is given as a value, and it shows only that the gradient is near zero, since in a metal so small a one may be mostly the k-mesh's noise.", "The remaining notes are on the crystal's structure and ground state.", "The magnetic order is undecided, since the lowest states are too close to rank with confidence."]}, "run_times": {"this_property": ["r²SCAN single point with electric field gradients, 2 runs (6 atoms, spin-polarised): 64 s (2,430 k-points) and 2.2 min (4,356 k-points) on 16 vCPUs (AMD EPYC).", "r²SCAN single point (6 atoms, 1,152 k-points, spin-polarised): 1.9 min on 4 vCPUs (AMD EPYC).", "Together these used 59 vCPU-minutes."]}}